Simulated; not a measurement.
{"formula": "Ta3Al3C", "space_group": "Fd-3m", "property": "plasma frequency and Fermi velocity", "method": {"name": "r²SCAN", "program": "The DFT code and BoltzTraP2 26.3.1", "known_error": "In our tests on 28 metals, its plasma frequencies missed the measured ones by 13% in the median and were mostly too high, most of all in the magnets Fe and FeSn, at 1.7 and 2.6 times the measured."}, "notes": ["BoltzTraP2 interpolated the bands from 328 irreducible k-points. The sums over the Fermi surface are at 300 K, without spin–orbit coupling. The plasma frequency is Drude's, unscreened. All electrons are taken to have one mean free path λ, which isn't calculated. Correlations that make electrons heavier are left out."], "values": {"plasma_frequency_eV": 2.87, "rms_fermi_velocity_1e5_m_per_s": 3.33, "resistivity_times_mean_free_path_1e-16_ohm_m2": 20.8}, "structure": {"origin_choice": 2, "cell": {"a": 11.737}, "sites": [["Ta", "48f", 0.4351, 0.125, 0.125], ["Al", "16c", 0, 0, 0], ["Al", "32e", 0.2123, 0.2123, 0.2123], ["C", "16d", 0.5, 0.5, 0.5]], "relaxed_in": "r²SCAN", "starting_structure": "a calculated one from the Alexandria database"}, "ground_state": {"method": "r²SCAN", "program": "dft", "energy_above_hull_meV_per_atom": 49, "magnetic_order": "none"}, "notes_on_the_results": {"notes": ["On their own k-mesh, these sums have 0.41 states per eV and atom at the Fermi level."]}, "run_times": {"this_property": ["r²SCAN single point with band energies, 9 runs (28 atoms, 5×5×5 k-mesh): from 8 s (bands at 16 k-points) to 54 s (bands at 320 k-points) on 16 vCPUs (AMD EPYC), summing to 4.6 min.", "BoltzTraP2, band interpolation and Boltzmann transport, 5 runs (28 atoms, 9 bands): from 3 s (16 irreducible k-points) to 5 s (328 irreducible k-points) on 4 vCPUs (AMD EPYC), summing to 19 s.", "Together these used 75 vCPU-minutes."]}}